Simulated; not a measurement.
{"material": "amorphous Hf₆₉Sr₂₃Zr₈ oxynitride with 23% N", "family": "amorphous high-κ oxides", "design": {"base": "Hf", "second": "Sr", "second_percent": 23, "third": "Zr", "third_percent": 8, "fourth": null, "fourth_percent": 0, "nitrogen": 23}, "nominal_atomic_percent": {"Hf": 26.67, "N": 14.11, "O": 47.24, "Sr": 8.89, "Zr": 3.09}, "method": "One cell of this glass, which learned potentials quenched from the melt and DFT then relaxed. One cell's values scatter about the glass's. Springs kept the hot anions from pairing. So fast a quench leaves more disorder than a real glass has, and the composition may really crystallise or unmix. VASP then calculated the cells in r²SCAN+rVV10 at one k-point, without spin. A cell counts as relaxed if no force is over 0.15 eV/Å. A learned potential proposes how the ions follow a strain or a field, and directions in which it slides are pinned. That can leave one cell's modulus a fifth too high. The moduli are Voigt's averages, an upper bound. Neighbours are counted within 1.32 times the cation's usual distance to its three nearest anions, and their means are over the cations. The mean bond length averages each kind of bond's median. The formation energy is from the elements' crystals and molecules, whose runs had their own cutoff and k-meshes, with no correction. The electrons' responses are plain r²SCAN's. The spectrum is of independent electrons on a finer mesh, with the empty bands raised by HSE06's shift. Tauc's line is fitted where α is 30,000 to 200,000 per cm, and no gap is given where it ends well below the cells' lowest transitions. The index is at 633 nm, from ε∞ in a finite field, with that spectrum's dispersion.", "check_against_measurements": {"summary": "Against measurements on dense films and bulk glasses of oxides and oxynitrides, this method's mean error, and its root-mean-square error in a change, were: density 1% low and 5% (45 cases); Young's modulus 18% low and 21% (29 cases); index 1% high and 3% (34 cases); dielectric constant κ 3% low and 37% (76 cases); Tauc gap 13% low and 23% (31 cases, and 1 with no value). Over amorphous materials of all sorts, they were 1% high and 2% for 50 bond lengths, and 1% high and 13% for 53 coordination numbers. No formation energy or thermal conductivity was compared.", "properties": {"density": {"bar": "met", "least_change_taken_as_resolved": "12%"}, "Young's modulus": {"bar": "missed, with an error in a change of 21% (23% among films), against a bar of 11% and 64% for predicting no change", "least_change_taken_as_resolved": "26%"}, "refractive index": {"bar": "missed, with an error in a change of 4.1% among films, against a bar of 3.5% and 19% for predicting no change", "least_change_taken_as_resolved": "7%"}, "dielectric constant κ": {"bar": "missed, with an error in a change of 37% (45% among films), against a bar of 15% and 90% for predicting no change", "least_change_taken_as_resolved": "57%"}, "Tauc gap": {"bar": "missed, with an error in a change of 23%, against a bar of 9% and 39% for predicting no change", "least_change_taken_as_resolved": "26%"}, "mean bond length": {"bar": "missed, with an error in a change of 2.7% among films, against a bar of 2% and 22% for predicting no change", "least_change_taken_as_resolved": "4%"}, "mean coordination number": {"bar": "missed, with an error in a change of 13% (15% among films), against a bar of 10% and 69% for predicting no change", "least_change_taken_as_resolved": "17%"}}}, "atoms_in_the_cell": {"Hf": 27, "N": 14, "O": 48, "Sr": 9, "Zr": 3}, "density_g_per_cm3": 8.073, "youngs_modulus_gpa": 122.402, "mean_coordination": 6.103, "mean_bond_length_angstrom": 2.248, "formation_energy_ev_per_atom": -3.165, "static_dielectric_constant": 18.776, "refractive_index": 2.163, "tauc_gap_ev": 4.061, "bulk_modulus_gpa": 110.051, "shear_modulus_gpa": 46.554, "electronic_dielectric_constant": 4.474, "hse06_gap_between_levels_at_gamma_ev": 3.797, "failures": [], "structure_from_the_learned_potential": {"cubic_cell_side_angstrom": 11.236, "positions_angstrom": {"Hf": [[8.67, 11.08, 1.582], [2.847, 5.825, 2.1], [9.913, 5.393, 10.281], [10.653, 4.79, 4.405], [7.336, 7.832, 8.482], [0.098, 11.129, 6.887], [7.781, 2.444, 10.892], [8.781, 8.322, 0.295], [3.46, 9.662, 9.603], [5.148, 2.086, 5.695], [5.3, 7.246, 0.215], [6.255, 10.89, 4.057], [10.431, 2.501, 8.921], [5.834, 3.076, 2.012], [4.421, 7.957, 4.228], [9.504, 5.601, 7.21], [3.596, 4.922, 5.726], [2.862, 2.915, 0.787], [5.74, 11.182, 0.305], [4.219, 7.321, 7.618], [0.33, 10.795, 3.75], [5.932, 0.081, 8.062], [10.939, 7.434, 2.408], [0.432, 11.133, 0.313], [8.417, 5.458, 1.908], [1.369, 2.519, 5.542], [3.272, 10.653, 6.343]], "N": [[10.091, 6.597, 0.716], [3.329, 5.517, 7.582], [0.614, 2.113, 7.423], [9.706, 1.424, 10.673], [4.384, 7.449, 2.204], [4.545, 9.167, 0.021], [7.5, 10.027, 0.157], [4.304, 1.052, 7.236], [7.246, 1.398, 1.278], [5.611, 7.018, 9.192], [7.008, 1.101, 9.542], [1.628, 0.243, 5.219], [10.172, 9.869, 10.705], [7.997, 6.868, 6.909]], "O": [[9.771, 0.594, 8.021], [1.847, 9.857, 10.803], [4.368, 1.523, 1.303], [11.075, 2.705, 4.345], [6.12, 2.035, 3.832], [9.256, 6.576, 3.425], [1.608, 7.553, 1.488], [3.409, 3.423, 10.194], [10.501, 6.396, 5.723], [9.1, 4.21, 5.788], [1.979, 10.635, 7.952], [8.131, 11.009, 3.491], [1.459, 1.546, 11.144], [0.667, 5.862, 3.206], [1.675, 4.495, 1.053], [3.355, 8.617, 6.004], [10.597, 0.465, 2.07], [10.962, 9.193, 7.011], [4.044, 4.072, 2.152], [7.241, 6.991, 0.9], [10.942, 6.127, 8.651], [9.431, 4.024, 2.936], [3.111, 6.229, 4.18], [3.227, 9.489, 3.522], [9.062, 4.013, 8.704], [3.758, 6.042, 0.138], [7.51, 9.842, 8.259], [2.105, 1.99, 2.644], [5.244, 10.697, 2.298], [5.031, 6.62, 5.756], [1.698, 10.654, 2.001], [5.492, 3.953, 6.295], [6.162, 8.993, 4.568], [0.179, 8.844, 3.923], [8.819, 4.203, 0.293], [6.757, 4.708, 2.734], [1.361, 4.552, 5.543], [6.701, 0.607, 6.084], [4.53, 0.189, 9.856], [4.724, 9.621, 7.885], [3.364, 2.911, 5.166], [0.038, 3.881, 10.158], [4.343, 0.296, 4.708], [8.744, 7.211, 9.719], [9.489, 9.054, 2.04], [2.693, 7.928, 8.863], [6.185, 3.63, 0.063], [10.193, 11.141, 5.17]], "Sr": [[1.283, 7.421, 5.687], [5.314, 4.351, 9.05], [7.02, 5.447, 5.072], [9.123, 8.649, 5.246], [0.293, 8.444, 9.179], [2.045, 5.427, 9.746], [2.632, 1.654, 8.913], [8.765, 1.928, 4.792], [10.95, 2.976, 1.42]], "Zr": [[3.316, 0.508, 2.932], [3.034, 8.951, 1.534], [8.751, 10.989, 9.599]]}}, "structure_relaxed_by_dft": {"cubic_cell_side_angstrom": 11.208, "positions_angstrom": {"Hf": [[8.652, 11.078, 1.571], [2.814, 5.8, 2.092], [9.905, 5.383, 10.256], [10.619, 4.773, 4.399], [7.331, 7.83, 8.482], [0.093, 11.121, 6.864], [7.775, 2.446, 10.876], [8.783, 8.299, 0.334], [3.421, 9.655, 9.556], [5.145, 2.087, 5.671], [5.285, 7.241, 0.233], [6.233, 10.847, 4.06], [10.414, 2.497, 8.893], [5.814, 3.075, 2.01], [4.369, 7.94, 4.213], [9.471, 5.587, 7.201], [3.58, 4.914, 5.688], [2.86, 2.899, 0.762], [5.699, 11.145, 0.297], [4.235, 7.309, 7.584], [0.337, 10.707, 3.74], [5.925, 0.078, 8.034], [10.941, 7.385, 2.438], [0.41, 11.125, 0.317], [8.388, 5.437, 1.902], [1.372, 2.519, 5.489], [3.26, 10.631, 6.322]], "N": [[10.077, 6.574, 0.722], [3.307, 5.507, 7.546], [0.612, 2.11, 7.373], [9.693, 1.411, 10.682], [4.35, 7.442, 2.193], [4.527, 9.166, 0.003], [7.482, 9.992, 0.171], [4.294, 1.055, 7.209], [7.233, 1.404, 1.293], [5.606, 7.001, 9.177], [6.981, 1.094, 9.539], [1.625, 0.242, 5.195], [10.14, 9.843, 10.698], [7.956, 6.857, 6.897]], "O": [[9.761, 0.608, 8.024], [1.824, 9.833, 10.774], [4.37, 1.52, 1.278], [11.047, 2.7, 4.297], [6.107, 2.019, 3.813], [9.249, 6.53, 3.421], [1.593, 7.533, 1.484], [3.442, 3.423, 10.153], [10.453, 6.382, 5.702], [9.077, 4.183, 5.796], [1.97, 10.624, 7.933], [8.101, 10.952, 3.472], [1.462, 1.55, 11.086], [0.664, 5.728, 3.118], [1.684, 4.486, 0.988], [3.342, 8.602, 5.986], [10.578, 0.461, 2.086], [10.921, 9.177, 7.027], [4.02, 4.067, 2.146], [7.228, 6.983, 0.923], [10.946, 6.119, 8.602], [9.354, 3.982, 2.951], [3.056, 6.239, 4.171], [3.198, 9.49, 3.511], [9.038, 4.007, 8.687], [3.74, 6.048, 0.132], [7.523, 9.833, 8.218], [2.091, 1.996, 2.616], [5.205, 10.675, 2.297], [5.005, 6.594, 5.734], [1.689, 10.643, 1.987], [5.485, 3.951, 6.284], [6.132, 8.948, 4.551], [0.216, 8.756, 3.979], [8.811, 4.207, 0.291], [6.717, 4.714, 2.736], [1.338, 4.549, 5.533], [6.679, 0.576, 6.047], [4.508, 0.186, 9.808], [4.727, 9.585, 7.85], [3.363, 2.903, 5.128], [0.052, 3.869, 10.107], [4.331, 0.296, 4.704], [8.735, 7.177, 9.703], [9.528, 9.024, 2.061], [2.671, 7.92, 8.781], [6.193, 3.657, 0.079], [10.167, 11.09, 5.151]], "Sr": [[1.26, 7.379, 5.916], [5.339, 4.336, 9.017], [6.999, 5.435, 5.05], [9.084, 8.652, 5.225], [0.29, 8.427, 9.197], [2.053, 5.414, 9.727], [2.628, 1.693, 8.863], [8.745, 1.923, 4.721], [10.962, 2.996, 1.48]], "Zr": [[3.309, 0.502, 2.933], [3.018, 8.941, 1.518], [8.736, 10.967, 9.582]]}}, "run_times": ["melt and quench on the learned potential PET-MAD-S 1.6 (with VASP's single points, to correct its pressure), 6 runs (98 to 101 atoms): 6,199 to 9,953 s each on 4 vCPUs (AMD EPYC).", "r²SCAN+rVV10 relaxation in VASP, 6 runs (98 to 101 atoms): 420 to 2,061 s each on 16 vCPUs (AMD EPYC).", "r²SCAN response to a field in VASP, 4 runs (98 to 101 atoms): 1,881 to 2,629 s each on 16 vCPUs (AMD EPYC).", "r²SCAN+rVV10 force constants in VASP, 4 runs (98 to 101 atoms): 672 to 1,160 s each on 16 vCPUs (AMD EPYC).", "r²SCAN+rVV10 elastic constants in VASP, 6 runs (98 to 101 atoms): 1,006 to 2,847 s each on 16 vCPUs (AMD EPYC).", "HSE06 levels in VASP, 4 runs (98 to 101 atoms): 297 to 370 s each on 16 vCPUs (AMD EPYC).", "r²SCAN optical spectrum in VASP, 4 runs (98 to 101 atoms): 567 to 1,088 s each on 16 vCPUs (AMD EPYC, Intel Xeon)."]}